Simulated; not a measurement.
{"formula": "Zn3OF4", "space_group": "Cc", "property": "band gap under pressure", "method": {"name": "r²SCAN, from cells of slightly less and more volume with the shape and atoms relaxed, at 0 K", "program": "dft", "known_error": "In our tests of r²SCAN on nine mostly stiff crystals without moments, the gap's dE/d ln V was on average 1.0 eV from the measured one and its dE/dP 7 meV per GPa, though a soft crystal's error per GPa can be many times that."}, "notes": ["The remaining notes are on the crystal's structure and ground state.", "The gap of a halide in r²SCAN is typically 25 to 35% too narrow, by our tests."], "structure": {"cell": {"a": 10.22, "b": 5.294, "c": 7.334, "beta": 110.63}, "sites": [["Zn", "4a", 0, 0.0063, 0], ["Zn", "4a", 0.1255, 0.4791, 0.2233], ["Zn", "4a", 0.3392, 0.0053, 0.2684], ["O", "4a", 0.1678, 0.16, 0.1479], ["F", "4a", 0.0631, 0.3505, 0.4464], ["F", "4a", 0.3124, 0.3556, 0.8497], ["F", "4a", 0.3908, 0.1663, 0.5466], ["F", "4a", 0.489, 0.2716, 0.2438]], "relaxed_in": "r²SCAN", "starting_structure": "a calculated one from the Alexandria database"}, "values": {"gap_slope_with_pressure_meV_per_GPa": 27.7, "gap_slope_with_log_volume_eV": -2.77, "least_direct_gap_slope_with_log_volume_eV": -3.08, "hydrostatic_bulk_modulus_GPa": 99.9}, "ground_state": {"method": "r²SCAN", "program": "dft", "energy_above_hull_meV_per_atom": 95, "band_gap_eV": 2.55, "magnetic_order": "none"}, "notes_on_the_results": {"notes": ["With 2% less and more volume (steps of 0.02 in ln V), and the shape and atoms relaxed, the pressure changes by +2.09 and −1.91 GPa, which is a bulk modulus of 99.9 GPa. Each 1% of volume changes a by 0.35%, b by 0.28% and c by 0.53%, and the angles too.", "The r²SCAN gap changes by +58 meV when squeezed and by −53 meV when stretched, so dE/d ln V is −2.77 eV and dE/dP is 27.7 meV per GPa.", "The least direct gap changes by +64 meV when squeezed and by −59 meV when stretched, so its dE/d ln V is −3.08 eV and its dE/dP is 30.8 meV per GPa."]}, "run_times": {"this_property": ["r²SCAN relaxation in a fixed cell, 9 runs (16 atoms, 240 k-points): from 15 s (3 steps) to 29 s (4 steps) on 16 vCPUs, summing to 3.4 min.", "r²SCAN single point with band energies, 3 runs (16 atoms, bands at 60 k-points): from 7 s (72 k-points) to 14 s (60 k-points) on 16 vCPUs, summing to 30 s.", "Together these used 62 vCPU-minutes."]}}